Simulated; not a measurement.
{"formula": "Y3ScCu4", "space_group": "P4/mmm", "property": "orbital make-up of the electronic states", "method": {"name": "r²SCAN, with Löwdin's projections of the states", "program": "our DFT code", "known_error": "In our tests on 61 crystals, our DFT code and VASP agreed within 0.05 eV on a centre and 1 point on a share nine times in ten, but another choice of orbitals often changes a share by 10 to 60% of itself, and typically moves a centre by 0.1 eV, or by 0.3 for an early metal's d and 0.7 for a metal's p."}, "notes": ["Our DFT code projects the states on free atoms' orbitals, made orthogonal by Löwdin's method, and our own script averages over energy, so counts and shares are approximate.", "A shell's centre is the mean energy of the middle 80% of its filled states, over all its element's atoms, and its marks are the means around their 10% and 90% points. Its count includes its share of the bonds, so a formally empty shell has one too.", "Energies are from the Fermi level, and states are counted down to −12 eV, or −17 for Y 4d and Sc 3d. A shell may have gaps between its marks, so its centre is a mean and needn't be a level. Weight in a distant band can pull a mark far out, and the centre too.", "Densities of states are of both spins, and are converged to about 5%, except beside narrow peaks and in dips. Those at the Fermi level are averaged over about 0.1 eV, so beside a steep edge they take in its tail.", "The rest of the states lies in shells that aren't named, such as most elements' outer s, or in no orbital, as between the atoms. Most metals' empty p shells aren't projected on, so their neighbours' counts and shares take in part of that weight.", "The d shells of Y and Sc are wide enough to take in part of the neighbours' states, so their weight in the filled states and at the Fermi level can be too high."], "structure": {"cell": {"a": 3.405, "c": 13.653}, "sites": [["Y", "1a", 0, 0, 0], ["Y", "2g", 0, 0, 0.2574], ["Sc", "1b", 0, 0, 0.5], ["Cu", "2h", 0.5, 0.5, 0.1273], ["Cu", "2h", 0.5, 0.5, 0.3949]], "relaxed_in": "r²SCAN", "starting_structure": "a calculated one from the Alexandria database"}, "values": {"filled_shells": {"Y 4d": {"electrons_per_atom": 2.3, "centre_eV": -1.98, "lower_mark_eV": -4.1, "upper_mark_eV": -0.3}, "Sc 3d": {"electrons_per_atom": 1.9, "centre_eV": -1.83, "lower_mark_eV": -3.9, "upper_mark_eV": -0.2}, "Cu 3d": {"electrons_per_atom": 9.7, "centre_eV": -3.19, "lower_mark_eV": -3.6, "upper_mark_eV": -2.7}}, "states_at_the_fermi_level_per_eV_per_atom": 0.56, "mean_states_per_eV_per_atom_in_ranges_from_the_fermi_level": {"−1.5 to 0 eV": 0.59, "−0.3 to 0 eV": 0.63, "0 to 0.3 eV": 0.54, "0 to 1.5 eV": 0.75}, "shares_at_the_fermi_level_percent": {"Y 4d": 47, "Sc 3d": 18, "Cu 3d": 8, "the rest": 26}, "states_at_the_fermi_level_per_eV_per_atom_of_its_element": {"Y 4d": 0.71, "Sc 3d": 0.81, "Cu 3d": 0.092}}, "ground_state": {"method": "r²SCAN", "program": "our DFT code", "energy_above_hull_meV_per_atom": 23, "magnetic_order": "none"}, "notes_on_the_results": {"notes": ["Within 1.5 eV of the Fermi level the density of states, per eV and atom and averaged over about 0.1 eV, is highest (1.70) at +0.65 eV. It stays above half of that from +0.43 to +0.88 eV. Within 1.5 eV of the Fermi level it is lowest (0.12) at +1.20 eV."]}, "run_times": {"this_property": ["Our DFT code, r²SCAN single point with density of states (8 atoms, 300 k-points, 1,805-point k-mesh for the density of states): 10 s on 16 vCPUs (AMD EPYC)."]}}